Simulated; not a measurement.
{"formula": "MgRh2B2", "space_group": "Fddd", "property": "optical response and colour of a metal", "method": {"name": "r²SCAN", "program": "dft", "known_error": "In our tests on 21 metals, its reflectance near 633 nm missed the measured one by 4 percentage points in the median, but by 19 to 28 in copper, TiN and AuAl₂, and in an earlier test by 38 in VN."}, "notes": ["The spectrum is that of independent particles, without local fields or spin–orbit coupling. The free electrons' damping isn't calculated, but taken as 0.1 eV. The transitions between bands are smeared by 0.1 eV, and their lifetimes, which would smooth peaks and dips, are left out.", "A reflectance is a flat surface's at normal incidence, and the colour is that of its mirror reflection in daylight. They and ε are means over polarisations. The film is free-standing and has that mean ε, and the sunlight is AM1.5G. The sphere is far smaller than the wavelength, and a value for a range is a mean over photon energy.", "The lowest plasmon is taken as the first energy at which ε₁ rises through zero with an ε₂ under 2, or under 5 if that zero is sharp. The strongest peak of energy loss can lie far higher. Over 8 eV ε₁ often grazes zero, so the plasmon can be many eV wide, and another zero could have counted. Its energy hasn't been tested against measurement."], "caution": "The crystal's structure or ground state is in some doubt; see the notes after the results.", "structure": {"origin_choice": 2, "cell": {"a": 5.277, "b": 9.154, "c": 11.06}, "sites": [["Mg", "8a", 0.125, 0.125, 0.125], ["Rh", "16g", 0.125, 0.125, 0.5009], ["B", "16f", 0.125, 0.4477, 0.125]], "relaxed_in": "r²SCAN", "starting_structure": "a guess, made by putting other elements into another crystal's structure, and relaxing or resizing it with learned potentials"}, "values": {"unscreened_plasma_energy_of_free_electrons_eV": 1.77, "least_unscreened_plasma_energy_over_polarisations_eV": 1.03, "polarisation_of_plasmon_and_onset": "along b", "lowest_plasmon_eV": 15.26, "interband_onset_eV": null, "reflectance_percent": {"450 nm": 47, "550 nm": 48, "633 nm": 52, "650 nm": 51}, "permittivity_at_633_nm": {"ε1": 2.9, "ε2": 22}, "interband_ε2": {"0.5 eV": 46, "0.75 eV": 45, "1 eV": 16, "1.25 eV": 12, "1.5 eV": 21, "2 eV": 20, "3 eV": 12, "5 eV": 7.2}, "colour_CIELAB": {"L*": 75, "a*": 1, "b*": 2, "C*": 3}, "sunlight_absorbed_by_an_opaque_piece_percent": 50, "daylight_through_a_10_nm_film_percent": 28, "width_of_hyperbolic_range_eV": 0.21, "absorption_of_a_small_sphere_in_water_um2_per_um3": {"400 to 700 nm": 14, "700 to 1350 nm": 5.6}, "mean_interband_ε2_from_800_to_2500_nm": 26}, "ground_state": {"method": "r²SCAN", "program": "dft", "energy_above_hull_meV_per_atom": 62, "magnetic_order": "none"}, "notes_on_the_results": {"notes": ["The free electrons' plasma energy is 1.77 eV (1.0 along a, 2.4 along b and 1.6 along c). The plasmon is given for light polarised along b, where the crystal conducts best. That polarisation's ε₁ first rises through zero at 0.34 eV, but with an ε₂ of 80 that is too damped to count as a plasmon. The lowest zero that is sharp, or has little loss, is the plasmon at 15.26 eV.", "Up to 8 eV, the mean ε₂ of the transitions between bands has a local peak of 23 at 1.7 eV. For light polarised along b, the ε₂ of the transitions between bands is already over 1 at 0.3 eV, the lowest energy that is looked at, so no onset is given. A clear window, in which it stays under 1 just above the plasmon, is looked for only where the plasmon lies under 5 eV.", "At 633 nm, by axis, ε is 5.7 + 28i along a, 8.7 + 9.7i along b and −5.7 + 27i along c. Depending on the polarisation, it reflects 56% along a, 36% along b and 62% along c, a contrast of 26 points.", "Between 0.5 and 5 eV, a small sphere of it in water absorbs with its most prominent peak at 1.30 eV, where its cross-section for each volume is 8.8 μm² per μm³ and ε is −2.1 + 6.1i for the polarisation that absorbs most. By 5 eV that cross-section has risen further, to 54. The sphere's plasmon needs ε₁ near −3.5 and a small ε₂.", "From 0.91 eV to 1.12 eV the crystal is hyperbolic: ε₁ is negative for one polarisation and positive for another, and in both larger in size than ε₂. The loss matters least at 1.00 eV, where ε is 20 + 8.2i along a, −17 + 15i along b and −1.0 + 24i along c. Its lower end is set by the negative ε₁, and just beyond it ε is −26 + 26i along b. Its upper end is set by the negative ε₁, and just beyond it ε is −9.3 + 9.4i along b.", "The remaining notes are on the crystal's structure and ground state.", "Another structure of this formula, one built by analogy with a form of BaRh₂B₂, in space group I4/mmm, lies 61 meV per atom below the crystal."]}, "run_times": {"this_property": ["r²SCAN single point with independent-particle optics (10 atoms, 8×8×8 k-mesh, 115 bands, k·p interpolation between the k-points): 2.2 min on 4 vCPUs (Intel Xeon)."]}}